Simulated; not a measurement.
{"formula": "Zr2PdPtCu2In2", "space_group": "P-4m2", "property": "electric field gradients and quadrupole couplings", "method": {"name": "r²SCAN", "program": "our DFT code", "known_error": "These runs use's own PAW data, which differ from the ground state's."}, "notes": ["The gradients are for atoms at rest. Vzz is the tensor's principal value of largest size. A coupling is the size of eQVzz/h, for the isotope's tabulated quadrupole moment Q (Stone, IAEA, INDC(NDS)-0833, 2021). A site's number counts its element's sites in the structure's order.", "Spin–orbit coupling is left out, which can move the gradients at and beside Pt and In. In our tests it moved some heavy elements' by next to nothing, and Bi's in Bi₂Se₃ by over half.", "We haven't compared a gradient at Pt with measurement, so the known error doesn't cover it."], "caution": "Some of these results are doubtful; see the notes after them.", "values": {"sites": {"Zr": {"Vzz_1e21_V_per_m2": -1.67, "asymmetry": 0.95, "isotope": "91Zr", "quadrupole_coupling_size_MHz": 7.13, "highest_NQR_line_MHz": 1.9}, "Pd": {"Vzz_1e21_V_per_m2": 0.2, "asymmetry": 0.0, "isotope": "105Pd", "quadrupole_coupling_size_MHz": 3.24, "highest_NQR_line_MHz": 0.972}, "Pt": {"Vzz_1e21_V_per_m2": -0.89, "asymmetry": 0.0, "Vzz_axis": "along c"}, "Cu1": {"Vzz_1e21_V_per_m2": 0.22, "asymmetry": 0.0, "isotope": "63Cu", "quadrupole_coupling_size_MHz": 1.18, "highest_NQR_line_MHz": 0.589}, "Cu2": {"Vzz_1e21_V_per_m2": -0.3, "asymmetry": 0.0, "isotope": "63Cu", "quadrupole_coupling_size_MHz": 1.62, "highest_NQR_line_MHz": 0.809}, "In": {"Vzz_1e21_V_per_m2": -0.65, "asymmetry": 0.98, "isotope": "115In", "quadrupole_coupling_size_MHz": 12.0, "highest_NQR_line_MHz": 1.84}}}, "structure": {"cell": {"a": 4.597, "c": 6.505}, "sites": [["Zr", "2g", 0, 0.5, 0.2541], ["Pd", "1a", 0, 0, 0], ["Pt", "1c", 0.5, 0.5, 0.5], ["Cu", "1b", 0.5, 0.5, 0], ["Cu", "1d", 0, 0, 0.5], ["In", "2g", 0, 0.5, 0.7551]], "relaxed_in": "r²SCAN", "starting_structure": "a calculated one from the Open Quantum Materials Database"}, "ground_state": {"method": "r²SCAN", "program": "our DFT code", "energy_above_hull_meV_per_atom": 28, "magnetic_order": "none"}, "notes_on_the_results": {"notes": ["By Löwdin's projections in our DFT code, Pt's d orbitals hold 8.98 electrons, and dxy + dx²−y² − (dxz + dyz)/2 − dz² is 0.00, with z along the axis of Vzz. These counts move charge from anions to cations, so they compare only between sites with like neighbours, and to about 0.03 electron. A positive imbalance makes Vzz more positive, but uneven p orbitals, which aren't counted, often outweigh it.", "The gradient at Pd and Pt is what is left of large parts that cancel. In our repeats of gradients over 0.3 × 10²¹ V/m² that passed our other checks, our DFT code's and VASP's sizes differed by over a quarter at 3 of 36 sites of Pd.", "At Zr, Pd, Cu1, Cu2 and In, a coarser mesh of k-points may change the gradient by up to a quarter, or by 0.04 × 10²¹ V/m² where it is small.", "Where the asymmetry is near 1, Vzz's sign and axis say little."]}, "run_times": {"this_property": ["Our DFT code, r²SCAN single point with electric field gradients (8 atoms, 2,916 k-points): 77 s on 4 vCPUs (Intel Xeon).", "Our DFT code, r²SCAN single point with electric field gradients on a coarser k-mesh as a check (8 atoms, 1,372 k-points): 67 s on 4 vCPUs (Intel Xeon).", "Our DFT code, r²SCAN single point (8 atoms, 640 k-points): 43 s on 4 vCPUs (Intel Xeon).", "Together these used 12 vCPU-minutes."]}}